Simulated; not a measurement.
{"formula": "RuC4O4", "space_group": "Ibam", "property": "Mössbauer parameters", "of": {"nucleus": "99Ru"}, "method": {"name": "r²SCAN+rVV10", "program": "dft", "known_error": "In our tests its isomer shifts missed 11 measured ones by 0.06 mm/s on average, of a range of 1.9."}, "notes": ["The parameters are for atoms at rest. Velocities are for the γ ray of 89.4 keV. The coupling is eQVzz, for the excited level's tabulated quadrupole moment Q of +231 mb (Stone, IAEA, INDC(NDS)-0833, 2021).", "The isomer shift is against Ru metal, from the density at the nucleus by a straight line that is fitted to the measured shifts of 11 sites. Four of those are complex ions, which we calculated in salts of our own choice. We haven't compared this nucleus's calculated couplings with measured ones.", "The remaining notes are on the crystal's structure and ground state.", "The gap in r²SCAN+rVV10 is typically 20 to 30% too narrow, by our tests."], "structure": {"cell": {"a": 6.768, "b": 13.975, "c": 5.726}, "sites": [["Ru", "4c", 0, 0, 0], ["C", "8j", 0.1211, 0.1257, 0], ["C", "8j", 0.2578, 0.9403, 0], ["O", "8j", 0.0904, 0.4045, 0], ["O", "8j", 0.1923, 0.1998, 0]], "relaxed_in": "r²SCAN+rVV10", "starting_structure": "a calculated one from the Materials Project"}, "values": {"sites": {"Ru": {"isomer_shift_mm_per_s": -0.13, "quadrupole_coupling_mm_per_s": 0.44, "Vzz_1e21_V_per_m2": 5.62, "asymmetry": 0.1, "Vzz_axis": "along c"}}}, "ground_state": {"method": "r²SCAN+rVV10", "program": "dft", "energy_above_hull_meV_per_atom": 230, "magnetic_order": "none"}, "notes_on_the_results": {"notes": ["By Löwdin's projections, Ru's d orbitals hold 7.14 electrons, and dxy + dx²−y² − (dxz + dyz)/2 − dz² is −0.54, with z along the axis of Vzz. These counts move charge from anions to cations, so they compare only between sites with like neighbours, and to about 0.03 electron. A positive imbalance makes Vzz more positive, but uneven p orbitals, which aren't counted, often outweigh it."]}, "run_times": {"this_property": ["r²SCAN+rVV10 single point with electric field gradients (18 atoms, 147 k-points): 9 s on 16 vCPUs (AMD EPYC).", "r²SCAN+rVV10 single point (18 atoms, 147 k-points): 10 s on 16 vCPUs (AMD EPYC).", "Together these used 5.1 vCPU-minutes."]}}